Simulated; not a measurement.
{"formula": "Ba2PaAmO6", "space_group": "R-3m", "property": "magnetic ordering temperature, exchange couplings and magnons", "method": {"name": "r²SCAN fit to collinear orders' energies, with a classical Monte Carlo", "program": "The DFT code and UppASD 6.0.2", "known_error": "Our tests had too few crystals with such spins to give its error."}, "notes": ["The couplings are from the energies of collinear orders, with the relaxed crystal held. 10 runs were made, in cells of up to 40 atoms. The k-meshes have 32 to 64 points.", "The Curie–Weiss temperature is much rougher than an ordering temperature, and can have the wrong sign where couplings compete.", "With the same couplings, quantum spins S would have mean-field and Curie–Weiss temperatures (S + 1)/S times as large as these classical ones.", "The remaining notes are on the crystal's structure and ground state.", "Nearly all the compounds of Am from which the hull is built are copies of like elements' compounds, so a missing competing phase is likelier than usual.", "Few compounds of Pa have been made, so a missing competing phase is likelier than usual.", "A partly filled 5f shell has several states in r²SCAN, and a calculation can end in one that is up to 0.1 eV per atom above the lowest, with another gap and another ranking of the magnetic orders. An order of the 5f electrons can distort a crystal far more here than it really does: in our tests it strained a cubic one by 3.5%. In our tests against measurement, r²SCAN bound trivalent americium too weakly, by about 0.8 eV for each Am atom, and tetravalent by 0.4. So it can make americium divalent where it really isn't.", "The ground state's moments on americium are the spins alone, without the orbital moments that spin–orbit coupling brings. In trivalent americium, the usual kind, the orbital moment cancels the spin, so americium may really have no moment.", "r²SCAN puts the filled 5f levels of americium too high and the empty ones too low, so the real gap may be much wider than r²SCAN's, as it was by 1.5 to 2 eV in our tests of three dioxides.", "The ground state's two gaps alone don't show whether spin–orbit coupling has inverted the bands.", "With spin–orbit coupling a gap in r²SCAN is usually too narrow, unless the bands are inverted, so it needn't be nearer the real one than the gap without.", "r²SCAN can choose the wrong magnetic order, or give one to a crystal that really has none."], "caution": "Some of these results are doubtful; see the notes after them.", "values": {"neel_temperature_K": null}, "structure": {"cell": {"a": 6.344, "c": 15.379}, "sites": [["Ba", "6c", 0, 0, 0.2401], ["Pa", "3a", 0, 0, 0], ["Am", "3b", 0, 0, 0.5], ["O", "18h", 0.1572, 0.8428, 0.0853]], "relaxed_in": "r²SCAN", "starting_structure": "a guess, made by putting other elements into another crystal's structure, with its cell estimated from like compounds, by learned potentials and a fit to DFT's volumes"}, "ground_state": {"method": "r²SCAN", "program": "dft", "energy_above_hull_meV_per_atom": 29, "magnetic_order": "antiferromagnetic"}, "notes_on_the_results": {"notes": ["Because of the f moments of Am, none of the figures below is given as a value.", "They are fitted to E = −Σ J e·e over pairs of unit vectors, so a positive J favours parallel spins. There are 3 couplings, out to 8.9 Å, which take in those of longer bonds. The fit misses the energies by 0.00 meV per spin, where those energies span 1.2 meV per spin. The spins are Am 6.0 μB, by the orders' net moments. Spin–orbit coupling is left out, and the functional describes the f moments of Am badly, so what follows may be far from the truth.", "The chief couplings in meV, each with the first atom's number of such neighbours and how their spins lie: Am–Am −0.20 (6 at 6.30 Å, opposed), +0.09 (6 at 6.34 Å, parallel), +0.03 (6 at 8.94 Å, opposed).", "All of one atom's couplings add up to: Am +1.62 meV. In such a sum each counts as positive where it favours this order. In the model, parallel spins lie 1.1 meV per spin above this order, with the structure held.", "In the model this order is stable against every small turn, so no spiral, canting or other order lies lower.", "In a classical Monte Carlo (UppASD) it orders at 4.7 K, against 6.3 K in mean field. The Curie–Weiss temperature is −1.9 K for these classical spins.", "Magnons, by UppASD's linear spin-wave theory without anisotropy: their band is 0.63 meV wide, and long waves travel at 0.27 km/s in the fastest direction and 0.20 in the slowest.", "The remaining notes are on the crystal's structure and ground state.", "The crystal's relaxation began in space group Fm-3m with 10 atoms in the primitive cell, and didn't keep that symmetry."]}, "run_times": {"this_property": ["r²SCAN single point, 2 runs (20 atoms, 64 k-points, spin-polarised): 47 to 86 s each on 4 vCPUs (Intel Xeon).", "r²SCAN single point, 8 runs (40 atoms, spin-polarised): from 23 s (49 k-points) to 2.1 min (32 k-points) on 16 vCPUs, summing to 11 min.", "UppASD, classical Heisenberg Monte Carlo temperature scan with the model's ground state and spin waves (2 spins and 18 couplings per cell, supercells of some thousands of spins): 21 s on 16 vCPUs (AMD EPYC).", "Together these used 3.3 vCPU-hours."]}}